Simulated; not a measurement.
{"formula": "AgRhS2", "space_group": "R-3m", "property": "electric field gradients and quadrupole couplings", "method": {"name": "r²SCAN", "program": "dft", "known_error": "In our tests on 74 crystals, 83 quadrupole couplings of various elements lay typically 10% from the measured ones, and within 25% four times in five, though small ones can be far off."}, "notes": ["The gradients are for atoms at rest. Vzz is the tensor's principal value of largest size. A coupling is the size of eQVzz/h, for the isotope's tabulated quadrupole moment Q (Stone, IAEA, INDC(NDS)-0833, 2021).", "The remaining notes are on the crystal's structure and ground state.", "r²SCAN puts Cu's and Ag's filled d levels too high, so such a compound's gap is typically 0.6 to 1.1 eV too narrow, and can close."], "structure": {"cell": {"a": 3.534, "c": 21.439}, "sites": [["Ag", "3a", 0, 0, 0], ["Rh", "3b", 0, 0, 0.5], ["S", "6c", 0, 0, 0.1107]], "relaxed_in": "r²SCAN", "starting_structure": "a calculated one from the Open Quantum Materials Database"}, "values": {"sites": {"Ag": {"Vzz_1e21_V_per_m2": -20.9, "asymmetry": 0.0}, "Rh": {"Vzz_1e21_V_per_m2": 5.02, "asymmetry": 0.0}, "S": {"Vzz_1e21_V_per_m2": 1.87, "asymmetry": 0.0, "Vzz_axis": "along c (towards a neighbouring Ag)", "isotope": "33S", "quadrupole_coupling_size_MHz": 3.14, "highest_NQR_line_MHz": 1.57}}}, "ground_state": {"method": "r²SCAN", "program": "dft", "energy_above_hull_meV_per_atom": 0, "magnetic_order": "none"}, "notes_on_the_results": {"notes": ["By Löwdin's projections, S's p orbital along the axis of Vzz holds 1.52 electrons, and the two across it 1.52 each on average. These counts move charge from anions to cations, so they compare only between sites with like neighbours, and to about 0.03 electron. In our tests an imbalance of under 0.2 electron followed the gradient poorly."]}, "run_times": {"this_property": ["r²SCAN single point with electric field gradients (4 atoms, 578 k-points): 5 s on 4 vCPUs (AMD EPYC).", "r²SCAN single point (4 atoms, 578 k-points): 6 s on 4 vCPUs (AMD EPYC).", "Together these used 44 vCPU-seconds."]}}